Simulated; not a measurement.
{"series": "on hydroxylated anatase TiO₂(001), with 4.7 terminal OH per nm²: Ti(OiPr)₄ loses one OiPr after another, the first as it arrives from the gas", "what_changes": "the number of ligands already lost", "about": "These values are gathered from the members' own records, and the series may have further members that aren't given here. A pair of members is compared in the methods that have both. The methods disagree on it if two put it in opposite orders, each by more than any stated margin, and it's otherwise too close to tell if one is within that margin. Signs are counted likewise. A percentage is null where the mean size is within the margin. Agreement between methods doesn't show that they're right.", "quantities": [{"quantity": "the barrier from the lowest earlier minimum on the surface to the saddle, in eV", "methods_and_checks": ["Plane-wave PAW DFT on slabs in the DFT code, with no zero-point terms. A learned potential proposed the structures, r²SCAN+rVV10 converged them, and any other method is a single point on those. This sort of step missed our check against measurements. Against 4 measured apparent activation energies, of silanes with silica's OH and of water with Al–CH₃, with zero-point terms added, r²SCAN+rVV10 was off by 0.27 eV on average (31% of their mean size), and too low in 2. On the same structures the error was 0.26 eV (30%) in HSE06-D3(BJ), 0.28 eV (33%) in rev-vdW-DF2, 0.48 eV (56%) in RPBE. Of 5 differences over 0.3 eV between those cases, r²SCAN+rVV10 had the right sign in 3, and was off by 0.45 eV (55%) on average. One reference was measured in supercritical CO₂, and one is our slope through two measured rates. No barrier of a metal precursor, or on a nitride, was checked. As a rough test of energies, one molecule's ligand exchanges in r²SCAN+rVV10 released this share of a whole cycle's measured heat, which includes the film's condensation: 72% for Al₂O₃. RPBE has no dispersion term, so can put a state that dispersion binds, as it does a large adsorbed molecule, far too high. The methods' agreement is therefore also counted without it."], "members": [{"member": "0", "note": "Its own record lists a doubt. Its largest rise ends at a product far above its lowest.", "r²SCAN+rVV10": 0.17, "HSE06-D3(BJ)": 0.21, "rev-vdW-DF2": 0.23, "RPBE": 0.38, "ωB97M-V": 0.19}, {"member": "1", "note": "Its own record lists a doubt. Its largest rise ends at a product far above its lowest.", "r²SCAN+rVV10": 0.13, "HSE06-D3(BJ)": 0.16, "rev-vdW-DF2": 0.12, "RPBE": 0.01, "ωB97M-V": 0.2}, {"member": "2", "note": "Its own record lists a doubt. Its step draws two distant sites together, and its energies may be far lower at a closer pair.", "r²SCAN+rVV10": 0.42, "HSE06-D3(BJ)": 0.55, "rev-vdW-DF2": 0.45, "RPBE": 0.81, "ωB97M-V": 0.52}], "agreement": {"margin": 0.03, "all methods but RPBE": {"on_each_member's_sign": {"agree": 3, "disagree": 0}, "on_each_pair's_order": {"agree": 2, "disagree": 0, "too_close_to_tell": 1}}, "all methods": {"on_each_member's_sign": {"agree": 2, "disagree": 0, "too_close_to_tell": 1}, "on_each_pair's_order": {"agree": 2, "disagree": 0, "too_close_to_tell": 1}}, "HSE06-D3(BJ) against r²SCAN+rVV10": {"on_each_member's_sign": {"agree": 3, "disagree": 0}, "on_each_pair's_order": {"agree": 3, "disagree": 0}, "mean_difference": 0.0667, "mean_absolute_difference_as_percent_of_the_mean_size": 27.8, "mean_absolute_difference_in_changes_between_members_as_percent_of_their_mean_size": 34.5}, "rev-vdW-DF2 against r²SCAN+rVV10": {"on_each_member's_sign": {"agree": 3, "disagree": 0}, "on_each_pair's_order": {"agree": 3, "disagree": 0}, "mean_difference": 0.0267, "mean_absolute_difference_as_percent_of_the_mean_size": 13.9, "mean_absolute_difference_in_changes_between_members_as_percent_of_their_mean_size": 24.1}, "ωB97M-V against r²SCAN+rVV10": {"on_each_member's_sign": {"agree": 3, "disagree": 0}, "on_each_pair's_order": {"agree": 2, "disagree": 0, "too_close_to_tell": 1}, "mean_difference": 0.0633, "mean_absolute_difference_as_percent_of_the_mean_size": 26.4, "mean_absolute_difference_in_changes_between_members_as_percent_of_their_mean_size": 27.6}, "RPBE against r²SCAN+rVV10": {"on_each_member's_sign": {"agree": 2, "disagree": 0, "too_close_to_tell": 1}, "on_each_pair's_order": {"agree": 3, "disagree": 0}, "mean_difference": 0.16, "mean_absolute_difference_as_percent_of_the_mean_size": 100.0, "mean_absolute_difference_in_changes_between_members_as_percent_of_their_mean_size": 175.9}}}, {"quantity": "the largest rise on the whole way from the reactants to the products, any desorption included, in eV", "methods_and_checks": ["Plane-wave PAW DFT on slabs in the DFT code, with no zero-point terms. A learned potential proposed the structures, r²SCAN+rVV10 converged them, and any other method is a single point on those. This sort of step missed our check against measurements. Against 4 measured apparent activation energies, of silanes with silica's OH and of water with Al–CH₃, with zero-point terms added, r²SCAN+rVV10 was off by 0.27 eV on average (31% of their mean size), and too low in 2. On the same structures the error was 0.26 eV (30%) in HSE06-D3(BJ), 0.28 eV (33%) in rev-vdW-DF2, 0.48 eV (56%) in RPBE. Of 5 differences over 0.3 eV between those cases, r²SCAN+rVV10 had the right sign in 3, and was off by 0.45 eV (55%) on average. One reference was measured in supercritical CO₂, and one is our slope through two measured rates. No barrier of a metal precursor, or on a nitride, was checked. As a rough test of energies, one molecule's ligand exchanges in r²SCAN+rVV10 released this share of a whole cycle's measured heat, which includes the film's condensation: 72% for Al₂O₃. RPBE has no dispersion term, so can put a state that dispersion binds, as it does a large adsorbed molecule, far too high. The methods' agreement is therefore also counted without it."], "members": [{"member": "0", "note": "Its own record lists a doubt. Its largest rise ends at a product far above its lowest.", "r²SCAN+rVV10": 1.03, "HSE06-D3(BJ)": 0.89, "rev-vdW-DF2": 0.91, "RPBE": 0.57, "ωB97M-V": 0.97}, {"member": "1", "note": "Its own record lists a doubt. Its largest rise ends at a product far above its lowest.", "r²SCAN+rVV10": 1.53, "HSE06-D3(BJ)": 1.45, "rev-vdW-DF2": 1.32, "RPBE": 0.2, "ωB97M-V": 1.49}, {"member": "2", "note": "Its own record lists a doubt. Its step draws two distant sites together, and its energies may be far lower at a closer pair.", "r²SCAN+rVV10": 1.06, "HSE06-D3(BJ)": 1.17, "rev-vdW-DF2": 1.05, "RPBE": 0.81, "ωB97M-V": 1.02}], "agreement": {"margin": 0.03, "all methods but RPBE": {"on_each_member's_sign": {"agree": 3, "disagree": 0}, "on_each_pair's_order": {"agree": 2, "disagree": 0, "too_close_to_tell": 1}}, "all methods": {"on_each_member's_sign": {"agree": 3, "disagree": 0}, "on_each_pair's_order": {"agree": 0, "disagree": 2, "too_close_to_tell": 1}}, "HSE06-D3(BJ) against r²SCAN+rVV10": {"on_each_member's_sign": {"agree": 3, "disagree": 0}, "on_each_pair's_order": {"agree": 2, "disagree": 0, "too_close_to_tell": 1}, "mean_difference": -0.0367, "mean_absolute_difference_as_percent_of_the_mean_size": 9.1, "mean_absolute_difference_in_changes_between_members_as_percent_of_their_mean_size": 50.0}, "rev-vdW-DF2 against r²SCAN+rVV10": {"on_each_member's_sign": {"agree": 3, "disagree": 0}, "on_each_pair's_order": {"agree": 2, "disagree": 0, "too_close_to_tell": 1}, "mean_difference": -0.113, "mean_absolute_difference_as_percent_of_the_mean_size": 9.4, "mean_absolute_difference_in_changes_between_members_as_percent_of_their_mean_size": 40.0}, "ωB97M-V against r²SCAN+rVV10": {"on_each_member's_sign": {"agree": 3, "disagree": 0}, "on_each_pair's_order": {"agree": 2, "disagree": 0, "too_close_to_tell": 1}, "mean_difference": -0.0467, "mean_absolute_difference_as_percent_of_the_mean_size": 3.9, "mean_absolute_difference_in_changes_between_members_as_percent_of_their_mean_size": 4.0}, "RPBE against r²SCAN+rVV10": {"on_each_member's_sign": {"agree": 3, "disagree": 0}, "on_each_pair's_order": {"agree": 0, "disagree": 2, "too_close_to_tell": 1}, "mean_difference": -0.68, "mean_absolute_difference_as_percent_of_the_mean_size": 56.4, "mean_absolute_difference_in_changes_between_members_as_percent_of_their_mean_size": 216.0}}}, {"quantity": "the reaction energy, in eV", "methods_and_checks": ["Plane-wave PAW DFT on slabs in the DFT code, with no zero-point terms. A learned potential proposed the structures, r²SCAN+rVV10 converged them, and any other method is a single point on those. This sort of step missed our check against measurements. Against 4 measured apparent activation energies, of silanes with silica's OH and of water with Al–CH₃, with zero-point terms added, r²SCAN+rVV10 was off by 0.27 eV on average (31% of their mean size), and too low in 2. On the same structures the error was 0.26 eV (30%) in HSE06-D3(BJ), 0.28 eV (33%) in rev-vdW-DF2, 0.48 eV (56%) in RPBE. Of 5 differences over 0.3 eV between those cases, r²SCAN+rVV10 had the right sign in 3, and was off by 0.45 eV (55%) on average. One reference was measured in supercritical CO₂, and one is our slope through two measured rates. No barrier of a metal precursor, or on a nitride, was checked. As a rough test of energies, one molecule's ligand exchanges in r²SCAN+rVV10 released this share of a whole cycle's measured heat, which includes the film's condensation: 72% for Al₂O₃. RPBE has no dispersion term, so can put a state that dispersion binds, as it does a large adsorbed molecule, far too high. The methods' agreement is therefore also counted without it."], "members": [{"member": "0", "note": "Its own record lists a doubt. Its largest rise ends at a product far above its lowest.", "r²SCAN+rVV10": -1.26, "HSE06-D3(BJ)": -1.41, "rev-vdW-DF2": -1.05, "RPBE": 0.15, "ωB97M-V": -1.24}, {"member": "1", "note": "Its own record lists a doubt. Its largest rise ends at a product far above its lowest.", "r²SCAN+rVV10": 0.65, "HSE06-D3(BJ)": 0.56, "rev-vdW-DF2": 0.54, "RPBE": -0.58, "ωB97M-V": 0.59}, {"member": "2", "note": "Its own record lists a doubt. Its step draws two distant sites together, and its energies may be far lower at a closer pair.", "r²SCAN+rVV10": 0.97, "HSE06-D3(BJ)": 1.09, "rev-vdW-DF2": 0.97, "RPBE": 0.56, "ωB97M-V": 0.95}], "agreement": {"margin": 0.03, "all methods but RPBE": {"on_each_member's_sign": {"agree": 3, "disagree": 0}, "on_each_pair's_order": {"agree": 3, "disagree": 0}}, "all methods": {"on_each_member's_sign": {"agree": 1, "disagree": 2}, "on_each_pair's_order": {"agree": 2, "disagree": 1}}, "HSE06-D3(BJ) against r²SCAN+rVV10": {"on_each_member's_sign": {"agree": 3, "disagree": 0}, "on_each_pair's_order": {"agree": 3, "disagree": 0}, "mean_difference": -0.04, "mean_absolute_difference_as_percent_of_the_mean_size": 12.5, "mean_absolute_difference_in_changes_between_members_as_percent_of_their_mean_size": 12.1}, "rev-vdW-DF2 against r²SCAN+rVV10": {"on_each_member's_sign": {"agree": 3, "disagree": 0}, "on_each_pair's_order": {"agree": 3, "disagree": 0}, "mean_difference": 0.0333, "mean_absolute_difference_as_percent_of_the_mean_size": 11.1, "mean_absolute_difference_in_changes_between_members_as_percent_of_their_mean_size": 14.3}, "ωB97M-V against r²SCAN+rVV10": {"on_each_member's_sign": {"agree": 3, "disagree": 0}, "on_each_pair's_order": {"agree": 3, "disagree": 0}, "mean_difference": -0.02, "mean_absolute_difference_as_percent_of_the_mean_size": 3.5, "mean_absolute_difference_in_changes_between_members_as_percent_of_their_mean_size": 3.6}, "RPBE against r²SCAN+rVV10": {"on_each_member's_sign": {"agree": 1, "disagree": 2}, "on_each_pair's_order": {"agree": 2, "disagree": 1}, "mean_difference": -0.0767, "mean_absolute_difference_as_percent_of_the_mean_size": 105.9, "mean_absolute_difference_in_changes_between_members_as_percent_of_their_mean_size": 118.4}}}]}